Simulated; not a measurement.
{"formula": "IrAl6Si2", "space_group": "P-62m", "property": "Mössbauer parameters", "of": {"nucleus": "193Ir"}, "method": {"name": "r²SCAN", "program": "dft", "known_error": "These runs use's own PAW data, which differ from the ground state's."}, "notes": ["Spin–orbit coupling is left out, which can move the gradients at and beside Ir. In our tests it moved some heavy elements' by next to nothing, and Bi's in Bi₂Se₃ by over half."], "structure": {"cell": {"a": 6.659, "c": 3.735}, "sites": [["Ir", "1a", 0, 0, 0], ["Al", "3f", 0.3839, 0, 0], ["Al", "3g", 0.7428, 0, 0.5], ["Si", "2d", "1/3", "2/3", 0.5]], "relaxed_in": "r²SCAN", "starting_structure": "a calculated one from the Alexandria database"}, "values": {"sites": {"Ir": {"isomer_shift_mm_per_s": 1.12, "quadrupole_splitting_mm_per_s": 2.97, "Vzz_1e21_V_per_m2": 19.2, "asymmetry": 0, "Vzz_axis": "along c"}}}, "ground_state": {"method": "r²SCAN", "program": "dft", "energy_above_hull_meV_per_atom": 70, "magnetic_order": "none"}, "notes_on_the_results": {"notes": ["The parameters are for atoms at rest. Velocities are for the γ ray of 73 keV. The splitting has the sign of eQVzz, for the ground level's tabulated quadrupole moment Q of +751 mb (Stone, IAEA, INDC(NDS)-0833, 2021).", "By Löwdin's projections in the DFT code, Ir's d orbitals hold 8.24 electrons, and dxy + dx²−y² − (dxz + dyz)/2 − dz² is −0.03, with z along the axis of Vzz. These counts move charge from anions to cations, so they compare only between sites with like neighbours, and to about 0.03 electron. A positive imbalance makes Vzz more positive, but uneven p orbitals, which aren't counted, often outweigh it.", "The isomer shift is against Ir metal, from the density at the nucleus by a straight line that is fitted to the measured shifts of 7 sites. So few sites make the known error itself unsure, and five of them are complex ions, which we calculated in salts of our own choice."]}, "run_times": {"this_property": ["r²SCAN single point with electric field gradients (9 atoms, 3,234 k-points): 30 s on 4 vCPUs (Intel Xeon).", "r²SCAN single point with electric field gradients on a coarser k-mesh as a check (9 atoms, 1,700 k-points): 35 s on 4 vCPUs (Intel Xeon).", "r²SCAN single point (9 atoms, 832 k-points): 10 s on 4 vCPUs (AMD EPYC).", "Together these used 5.0 vCPU-minutes."]}}